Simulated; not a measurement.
{"formula": "TbMo2SbO9", "space_group": "C2/c", "property": "refractive index and optical absorption", "method": {"name": "r²SCAN by independent particles, moved to HSE06's gap, without excitons, local fields, phonons or spin–orbit coupling", "program": "our DFT code", "known_error": "We have no test with 4f electrons held in the core, and in our tests on 54 other crystals with direct gaps over 1.2 eV, it missed the refractive index measured below the gap by 3% on average."}, "notes": ["If p, d or f levels of Sb form a band edge, spin–orbit coupling mixes them, which can brighten a weak or forbidden transition, though not one that parity forbids, and can shrink the spread between polarisations. The 4f electrons of Tb are held in the core, so every transition from or to them is missing, and the real crystal can absorb light below these onsets.", "The onsets share the error of HSE06's gap. In our tests on 35 oxides of early transition metals to which it gave over 4 eV, HSE06's gap was always wider than the measured one, mostly an edge of absorption, by 1.0 eV on average.", "Coordinates of k are in the reciprocal axes of the conventional cell.", "The remaining notes are on the crystal's structure and ground state.", "Tb is calculated as trivalent, with its 4f electrons held in the core, so their moment and levels are left out. Its PAW file is pslibrary's, regenerated with an added f projector that was set by agreement with VASP.", "Tb's filled 4f level can really lie above the anions' bands, and narrow the gap greatly.", "The gap in r²SCAN is usually too narrow, unless a real 4f level lies inside it.", "The ground state's values with spin–orbit coupling are our DFT code's without it, plus the changes that VASP finds in r²SCAN, since our DFT code can't add it with our PAW files that hold 4f electrons in the core."], "structure": {"cell": {"a": 12.929, "b": 14.146, "c": 10.74, "beta": 123.87}, "sites": [["Tb", "4e", 0, 0.1256, 0.25], ["Tb", "4e", 0, 0.6715, 0.25], ["Mo", "8f", 0.1534, 0.1064, 0.0268], ["Mo", "8f", 0.2464, 0.1881, 0.6959], ["Sb", "8f", 0.1351, 0.4826, 0.5348], ["O", "8f", 0.0183, 0.4419, 0.601], ["O", "8f", 0.0805, 0.0147, 0.899], ["O", "8f", 0.0835, 0.2137, 0.935], ["O", "8f", 0.1183, 0.2623, 0.2735], ["O", "8f", 0.135, 0.0878, 0.176], ["O", "8f", 0.1403, 0.1646, 0.5055], ["O", "8f", 0.1788, 0.2689, 0.7547], ["O", "8f", 0.1877, 0.4085, 0.9234], ["O", "8f", 0.2124, 0.4225, 0.2007]], "relaxed_in": "r²SCAN", "starting_structure": "a calculated one from the Materials Project"}, "values": {"refractive_index_at_long_wavelengths": 2.04, "electronic_permittivity": 4.16, "refractive_index_at_589_nm": 2.1, "refractive_index_at_589_nm_by_polarisation": {"at 60° from c": 2.08, "along b": 2.09, "at 26° from a": 2.12}, "birefringence_at_long_wavelengths": 0.034, "birefringence_at_589_nm": 0.039, "abbe_number": 24, "onset_of_direct_absorption_at_1_per_μm_eV": 4.35, "onset_above_band_gap_eV": 0.12, "onset_of_direct_absorption_at_10_per_μm_eV": 4.57, "direct_absorption_at_589_nm_per_μm": 0, "efficiency_of_an_ideal_solar_cell_0.5_μm_thick_by_direct_absorption_percent": 0.0}, "ground_state": {"method": "r²SCAN", "program": "our DFT code", "energy_above_hull_meV_per_atom": 0, "magnetic_order_without_4f_moments": "none"}, "notes_on_the_results": {"notes": ["Every transition is moved up by 0.78 eV, which makes the least direct gap 4.28 eV, as in HSE06. The band gap in HSE06 is 4.23 eV, and without phonons nothing is absorbed between the two.", "The transition across r²SCAN's least direct gap, at a point near k = (0.36, 0, 0.1), is forbidden or nearly so: its Kane energy 2|p|²/m is under 0.01 eV. The first transition at that point whose mean Kane energy is 1 eV or more lies 1.10 eV higher.", "Some polarisation reaches 1 per μm at 4.32 eV, and at 4.46 eV all of them do, a spread of 0.13 eV. The first polarisation lies along b and the last nearly perpendicular to the ab plane, 90° apart.", "Up to 11 eV, the mean ε₂, smoothed by 0.1 eV, has peaks of 5.8 at 5.8 eV and 4.9 at 8.1 eV."]}, "run_times": {"this_property": ["Our DFT code, HSE06 single point with band energies (52 atoms, 8 k-points, bands at 5 k-points): 11 min on 32 vCPUs (Intel Xeon).", "Our DFT code, r²SCAN single point with independent-particle optics (52 atoms, 3×3×3 k-mesh, 443 bands, k·p interpolation between the k-points): 53 s on 16 vCPUs (AMD EPYC).", "Our DFT code, r²SCAN single point with independent-particle optics (52 atoms, 3×3×3 k-mesh, 1 k-point for the optics, 145 empty bands): 74 s on 16 vCPUs (Intel Xeon).", "Together these used 6.5 vCPU-hours."]}}